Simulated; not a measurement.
{"formula": "MgIrIn4", "space_group": "Pmma", "property": "Bader charges", "method": {"name": "r²SCAN, with Bader's analysis of the density", "program": "our DFT code", "known_error": "In our tests on over 100 crystals, our DFT code's and VASP's mean charges of an element differed by 0.01 e in the median, and by about 0.3 e at most, in perchlorates, where our DFT code's match a calculation with all the electrons."}, "notes": ["Sites are numbered by element in the order of the structure's list, and are given only where an element's atoms differ by 0.05 e or more.", "A Bader charge is not an oxidation state: in a salt it's usually smaller, and in an alloy it also counts how the atoms share the space.", "Our own script averages the atoms' charges, and gives any maximum of the density on a bond between two like atoms of a non-metal or metalloid to those atoms.", "Electrons between the atoms, as in an electride, count as an atom's unless the density has a maximum there.", "The values leave out spin–orbit coupling."], "structure": {"cell": {"a": 8.92, "b": 4.164, "c": 7.2}, "sites": [["Mg", "2e", 0.25, 0, 0.4318], ["Ir", "2e", 0.25, 0, 0.8025], ["In", "2a", 0, 0, 0], ["In", "2f", 0.25, 0.5, 0.0898], ["In", "4j", 0.0657, 0.5, 0.6826]], "relaxed_in": "r²SCAN", "starting_structure": "a guess, made by putting other elements into another crystal's structure, and relaxing or resizing it with learned potentials"}, "values": {"mean_charges_e": {"Mg": 1.46, "Ir": -1.64, "In": 0.04}, "charges_of_unlike_sites_e": {"In1": 0.33, "In2": -0.27, "In3": 0.06}, "mean_basin_volumes_Å3": {"Mg": 9.2, "Ir": 26.0, "In": 24.6}}, "ground_state": {"method": "r²SCAN", "program": "our DFT code", "energy_above_hull_meV_per_atom": 28, "magnetic_order": "none"}, "notes_on_the_results": {"notes": ["The remaining notes are on the crystal's structure and ground state.", "The crystal lies 28 meV per atom above another structure of this formula, one from OQMD in space group I4/mcm."]}, "run_times": {"this_property": ["Our DFT code, r²SCAN single point with Bader charges (12 atoms, 320 k-points): 74 s on 4 vCPUs (Intel Xeon)."]}}